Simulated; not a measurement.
{"series": "Hf0.5Zr0.5O2 with n La on cation sites and n F on anion sites, in a cell of 32 formula units, stress-free", "what_changes": "the number n", "about": "These values are gathered from the members' own records, and the series may have further members that aren't given here. A pair of members is compared in the methods that have both. The methods disagree on it if two put it in opposite orders, each by more than any stated margin, and it's otherwise too close to tell if one is within that margin. Signs are counted likewise. A percentage is null where the mean size is within the margin. Agreement between methods doesn't show that they're right.", "quantities": [{"quantity": "the monoclinic (P2₁/c) phase's energy over the polar phase's, in meV per formula unit", "methods_and_checks": ["DFT, from structures that the learned potential PET-MAD proposed. Each semilocal functional has its own relaxations, and any other method is a single point on those of r²SCAN+rVV10. The nearest checks against measurements follow, for r²SCAN+rVV10. The tetragonal phase's energy over the monoclinic's at 0 K, against the heats of that change in hot HfO2 and ZrO2: 28% too high on 2 values (mark 30%); the change is 98% off. This missed our marks. Whether the dopants with which one lab found a high remanent polarisation (Y, La, Sr, Ba, Nd, Sm and Er) favour polar over monoclinic HfO2, at 6.25%, more than those with a low one (Al, Ga, In, Mg, Co and Ni): 42 of 42 pairs go the right way. This met our marks. The order within either group wasn't tested. Which way HfO2's phases move with more Y, Sr, Ba, Mg or Ce, against experiment: 5 of 6 go the right way. This met our marks. The wrong one is Mg's."], "members": [{"member": "n = 0 (Hf16Zr16O64)", "r²SCAN+rVV10": -38.9, "r²SCAN": -55.7, "PBEsol": -56.4, "LDA": -44.2, "HSE06": -65.6}, {"member": "n = 1 (Zr16Hf15LaO63F)", "r²SCAN+rVV10": -31.0, "r²SCAN": -47.4, "PBEsol": -48.5, "LDA": -35.8, "HSE06": -57.3}, {"member": "n = 2 (Hf15Zr15La2O62F2)", "r²SCAN+rVV10": -20.5, "r²SCAN": -37.6, "PBEsol": -38.4, "LDA": -24.7, "HSE06": -49.0}, {"member": "n = 4 (Hf14Zr14La4O60F4)", "r²SCAN+rVV10": -13.8, "r²SCAN": -29.3, "PBEsol": -30.0, "LDA": -16.5, "HSE06": -43.5}], "agreement": {"margin": 2.0, "all methods": {"on_each_member's_sign": {"agree": 4, "disagree": 0}, "on_each_pair's_order": {"agree": 6, "disagree": 0}}, "r²SCAN against r²SCAN+rVV10": {"on_each_member's_sign": {"agree": 4, "disagree": 0}, "on_each_pair's_order": {"agree": 6, "disagree": 0}, "mean_difference": -16.5, "mean_absolute_difference_as_percent_of_the_mean_size": 63.1, "mean_absolute_difference_in_changes_between_members_as_percent_of_their_mean_size": 6.1}, "PBEsol against r²SCAN+rVV10": {"on_each_member's_sign": {"agree": 4, "disagree": 0}, "on_each_pair's_order": {"agree": 6, "disagree": 0}, "mean_difference": -17.3, "mean_absolute_difference_as_percent_of_the_mean_size": 66.3, "mean_absolute_difference_in_changes_between_members_as_percent_of_their_mean_size": 5.9}, "LDA against r²SCAN+rVV10": {"on_each_member's_sign": {"agree": 4, "disagree": 0}, "on_each_pair's_order": {"agree": 6, "disagree": 0}, "mean_difference": -4.25, "mean_absolute_difference_as_percent_of_the_mean_size": 16.3, "mean_absolute_difference_in_changes_between_members_as_percent_of_their_mean_size": 9.8}, "HSE06 against r²SCAN+rVV10": {"on_each_member's_sign": {"agree": 4, "disagree": 0}, "on_each_pair's_order": {"agree": 6, "disagree": 0}, "mean_difference": -27.8, "mean_absolute_difference_as_percent_of_the_mean_size": 106.7, "mean_absolute_difference_in_changes_between_members_as_percent_of_their_mean_size": 14.0}}}, {"quantity": "the tetragonal (P4₂/nmc) phase's energy over the polar phase's, in meV per formula unit", "methods_and_checks": ["DFT, from structures that the learned potential PET-MAD proposed. Each semilocal functional has its own relaxations, and any other method is a single point on those of r²SCAN+rVV10. The nearest checks against measurements follow, for r²SCAN+rVV10. The tetragonal phase's energy over the monoclinic's at 0 K, against the heats of that change in hot HfO2 and ZrO2: 28% too high on 2 values (mark 30%); the change is 98% off. This missed our marks. Whether the dopants with which one lab found a high remanent polarisation (Y, La, Sr, Ba, Nd, Sm and Er) favour polar over monoclinic HfO2, at 6.25%, more than those with a low one (Al, Ga, In, Mg, Co and Ni): 42 of 42 pairs go the right way. This met our marks. The order within either group wasn't tested. Which way HfO2's phases move with more Y, Sr, Ba, Mg or Ce, against experiment: 5 of 6 go the right way. This met our marks. The wrong one is Mg's."], "members": [{"member": "n = 0 (Hf16Zr16O64)", "r²SCAN+rVV10": 53.9, "r²SCAN": 56.4, "PBEsol": 50.5, "LDA": 39.2, "HSE06": 54.2}, {"member": "n = 1 (Zr16Hf15LaO63F)", "r²SCAN+rVV10": 49.6, "r²SCAN": 51.4, "PBEsol": 45.8, "LDA": 35.0, "HSE06": 50.2}, {"member": "n = 2 (Hf15Zr15La2O62F2)", "note": "Its own record lists a doubt. Of the Hf and Zr that could have eight bonds in the tetragonal cell, fewer keep them in r²SCAN (40%) than in r²SCAN+rVV10 (83%). So that cell has distorted there, and part of the difference between the functionals is one of structure.", "r²SCAN+rVV10": 41.5, "PBEsol": 37.1, "LDA": 25.4, "HSE06": 42.7}, {"member": "n = 4 (Hf14Zr14La4O60F4)", "note": "Its own record lists a doubt. The cell that is listed as tetragonal is so only on average. It has distorted with the cell's own period, and only 36% of the Hf and Zr that could have eight bonds keep them. An undistorted tetragonal phase would lie higher.", "r²SCAN+rVV10": 13.1, "r²SCAN": 14.1, "PBEsol": 10.1, "LDA": 4.1, "HSE06": 13.5}]}, {"quantity": "the polar phase's gap, in eV", "methods_and_checks": ["DFT, from structures that the learned potential PET-MAD proposed. Each semilocal functional has its own relaxations, and any other method is a single point on those of r²SCAN+rVV10. The gap counts a defect's level. The nearest checks against measurements follow. The HSE06 gap, against a film of Hf0.5Zr0.5O2: 6% too high on 1 value (mark 10%). This met our marks."], "members": [{"member": "n = 0 (Hf16Zr16O64)", "r²SCAN+rVV10": 4.58, "r²SCAN": 4.58, "PBEsol": 4.03, "LDA": 4.05, "HSE06": 5.72}, {"member": "n = 1 (Zr16Hf15LaO63F)", "r²SCAN+rVV10": 4.55, "r²SCAN": 4.55, "PBEsol": 4.0, "LDA": 4.02, "HSE06": 5.69}, {"member": "n = 2 (Hf15Zr15La2O62F2)", "r²SCAN+rVV10": 4.53, "r²SCAN": 4.54, "PBEsol": 3.99, "LDA": 4.0, "HSE06": 5.67}, {"member": "n = 4 (Hf14Zr14La4O60F4)", "r²SCAN+rVV10": 4.46, "r²SCAN": 4.48, "PBEsol": 3.93, "LDA": 3.92, "HSE06": 5.59}], "agreement": {"margin": 0.03, "all methods": {"on_each_member's_sign": {"agree": 4, "disagree": 0}, "on_each_pair's_order": {"agree": 4, "disagree": 0, "too_close_to_tell": 2}}, "r²SCAN against r²SCAN+rVV10": {"on_each_member's_sign": {"agree": 4, "disagree": 0}, "on_each_pair's_order": {"agree": 4, "disagree": 0, "too_close_to_tell": 2}, "mean_difference": 0.0075, "mean_absolute_difference_as_percent_of_the_mean_size": 0.2, "mean_absolute_difference_in_changes_between_members_as_percent_of_their_mean_size": 18.4}, "PBEsol against r²SCAN+rVV10": {"on_each_member's_sign": {"agree": 4, "disagree": 0}, "on_each_pair's_order": {"agree": 4, "disagree": 0, "too_close_to_tell": 2}, "mean_difference": -0.542, "mean_absolute_difference_as_percent_of_the_mean_size": 12.0, "mean_absolute_difference_in_changes_between_members_as_percent_of_their_mean_size": 18.4}, "LDA against r²SCAN+rVV10": {"on_each_member's_sign": {"agree": 4, "disagree": 0}, "on_each_pair's_order": {"agree": 4, "disagree": 0, "too_close_to_tell": 2}, "mean_difference": -0.533, "mean_absolute_difference_as_percent_of_the_mean_size": 11.8, "mean_absolute_difference_in_changes_between_members_as_percent_of_their_mean_size": 7.9}, "HSE06 against r²SCAN+rVV10": {"on_each_member's_sign": {"agree": 4, "disagree": 0}, "on_each_pair's_order": {"agree": 4, "disagree": 0, "too_close_to_tell": 2}, "mean_difference": 1.14, "mean_absolute_difference_as_percent_of_the_mean_size": 25.1, "mean_absolute_difference_in_changes_between_members_as_percent_of_their_mean_size": 7.9}}}, {"quantity": "the barrier to uniform reversal by the tetragonal structure, in meV per formula unit", "methods_and_checks": ["DFT, from structures that the learned potential PET-MAD proposed. Each semilocal functional has its own relaxations, and any other method is a single point on those of r²SCAN+rVV10. A barrier is its top over the starting state, so it leaves out the larger climb from any lower structure on the way. Barriers have no measured values. The nearest checks against measurements follow, for r²SCAN+rVV10. The steepest slope of a uniform reversal's energy against its polarisation, on the route where it's least, against the coercive fields along c of (111) HfO2 films with Ce, Y or Zr: 7.7 times as large on 5 values (mark 50%). This missed our marks. Films switch by nuclei and moving walls."], "members": [{"member": "n = 0 (Hf16Zr16O64)", "r²SCAN+rVV10": 62.2, "r²SCAN": 61.1, "PBEsol": 59.2, "LDA": 56.9, "HSE06": 59.4}, {"member": "n = 1 (Zr16Hf15LaO63F)", "r²SCAN+rVV10": 57.2, "r²SCAN": 57.7, "PBEsol": 53.6, "LDA": 52.0, "HSE06": 54.3}, {"member": "n = 2 (Hf15Zr15La2O62F2)", "r²SCAN+rVV10": 51.3, "r²SCAN": 50.8, "PBEsol": 47.5, "LDA": 46.0, "HSE06": 48.8}, {"member": "n = 4 (Hf14Zr14La4O60F4)", "r²SCAN+rVV10": 47.3, "r²SCAN": 44.1, "PBEsol": 43.8, "LDA": 43.3, "HSE06": 44.3}], "agreement": {"margin": 2.0, "all methods": {"on_each_member's_sign": {"agree": 4, "disagree": 0}, "on_each_pair's_order": {"agree": 6, "disagree": 0}}, "r²SCAN against r²SCAN+rVV10": {"on_each_member's_sign": {"agree": 4, "disagree": 0}, "on_each_pair's_order": {"agree": 6, "disagree": 0}, "mean_difference": -1.07, "mean_absolute_difference_as_percent_of_the_mean_size": 2.4, "mean_absolute_difference_in_changes_between_members_as_percent_of_their_mean_size": 23.1}, "PBEsol against r²SCAN+rVV10": {"on_each_member's_sign": {"agree": 4, "disagree": 0}, "on_each_pair's_order": {"agree": 6, "disagree": 0}, "mean_difference": -3.47, "mean_absolute_difference_as_percent_of_the_mean_size": 6.4, "mean_absolute_difference_in_changes_between_members_as_percent_of_their_mean_size": 4.9}, "LDA against r²SCAN+rVV10": {"on_each_member's_sign": {"agree": 4, "disagree": 0}, "on_each_pair's_order": {"agree": 6, "disagree": 0}, "mean_difference": -4.95, "mean_absolute_difference_as_percent_of_the_mean_size": 9.1, "mean_absolute_difference_in_changes_between_members_as_percent_of_their_mean_size": 7.9}, "HSE06 against r²SCAN+rVV10": {"on_each_member's_sign": {"agree": 4, "disagree": 0}, "on_each_pair's_order": {"agree": 6, "disagree": 0}, "mean_difference": -2.8, "mean_absolute_difference_as_percent_of_the_mean_size": 5.1, "mean_absolute_difference_in_changes_between_members_as_percent_of_their_mean_size": 3.2}}}, {"quantity": "the barrier to uniform reversal across the cation planes, in meV per formula unit", "methods_and_checks": ["DFT, from structures that the learned potential PET-MAD proposed. Each semilocal functional has its own relaxations, and any other method is a single point on those of r²SCAN+rVV10. A barrier is its top over the starting state, so it leaves out the larger climb from any lower structure on the way. Barriers have no measured values. The nearest checks against measurements follow, for r²SCAN+rVV10. The steepest slope of a uniform reversal's energy against its polarisation, on the route where it's least, against the coercive fields along c of (111) HfO2 films with Ce, Y or Zr: 7.7 times as large on 5 values (mark 50%). This missed our marks. Films switch by nuclei and moving walls."], "members": [{"member": "n = 0 (Hf16Zr16O64)", "r²SCAN+rVV10": 148.2, "r²SCAN": 161.8, "PBEsol": 152.4, "LDA": 148.3, "HSE06": 181.5}, {"member": "n = 1 (Zr16Hf15LaO63F)", "r²SCAN+rVV10": 142.0, "r²SCAN": 154.3, "PBEsol": 146.1, "LDA": 143.1, "HSE06": 174.0}, {"member": "n = 2 (Hf15Zr15La2O62F2)", "r²SCAN+rVV10": 147.7, "r²SCAN": 158.6, "PBEsol": 149.5, "LDA": 148.7, "HSE06": 177.0}, {"member": "n = 4 (Hf14Zr14La4O60F4)", "r²SCAN+rVV10": 147.3, "r²SCAN": 157.0, "PBEsol": 147.6, "LDA": 148.3, "HSE06": 175.3}], "agreement": {"margin": 2.0, "all methods": {"on_each_member's_sign": {"agree": 4, "disagree": 0}, "on_each_pair's_order": {"agree": 2, "disagree": 0, "too_close_to_tell": 4}}, "r²SCAN against r²SCAN+rVV10": {"on_each_member's_sign": {"agree": 4, "disagree": 0}, "on_each_pair's_order": {"agree": 3, "disagree": 0, "too_close_to_tell": 3}, "mean_difference": 11.6, "mean_absolute_difference_as_percent_of_the_mean_size": 7.9, "mean_absolute_difference_in_changes_between_members_as_percent_of_their_mean_size": 68.9}, "PBEsol against r²SCAN+rVV10": {"on_each_member's_sign": {"agree": 4, "disagree": 0}, "on_each_pair's_order": {"agree": 2, "disagree": 0, "too_close_to_tell": 4}, "mean_difference": 2.6, "mean_absolute_difference_as_percent_of_the_mean_size": 1.8, "mean_absolute_difference_in_changes_between_members_as_percent_of_their_mean_size": 73.7}, "LDA against r²SCAN+rVV10": {"on_each_member's_sign": {"agree": 4, "disagree": 0}, "on_each_pair's_order": {"agree": 3, "disagree": 0, "too_close_to_tell": 3}, "mean_difference": 0.8, "mean_absolute_difference_as_percent_of_the_mean_size": 0.5, "mean_absolute_difference_in_changes_between_members_as_percent_of_their_mean_size": 15.8}, "HSE06 against r²SCAN+rVV10": {"on_each_member's_sign": {"agree": 4, "disagree": 0}, "on_each_pair's_order": {"agree": 2, "disagree": 0, "too_close_to_tell": 4}, "mean_difference": 30.7, "mean_absolute_difference_as_percent_of_the_mean_size": 21.0, "mean_absolute_difference_in_changes_between_members_as_percent_of_their_mean_size": 97.9}}}, {"quantity": "the barrier on the lowest free path found, in meV per formula unit", "methods_and_checks": ["DFT, from structures that the learned potential PET-MAD proposed. Each semilocal functional has its own relaxations, and any other method is a single point on those of r²SCAN+rVV10. A barrier is its top over the starting state, so it leaves out the larger climb from any lower structure on the way. On a free path the rows of atoms needn't reverse in step, so its barrier depends on the cell's size. The main method is r²SCAN+rVV10. The other methods have only the saddle that is highest in the main one. Barriers have no measured values. The nearest checks against measurements follow, for r²SCAN+rVV10. The steepest slope of a uniform reversal's energy against its polarisation, on the route where it's least, against the coercive fields along c of (111) HfO2 films with Ce, Y or Zr: 7.7 times as large on 5 values (mark 50%). This missed our marks. Films switch by nuclei and moving walls."], "members": [{"member": "n = 0 (Hf16Zr16O64)", "r²SCAN+rVV10": 56.8, "r²SCAN": 61.4, "PBEsol": 56.3, "LDA": 55.9}, {"member": "n = 1 (Zr16Hf15LaO63F)", "r²SCAN+rVV10": 51.0, "r²SCAN": 51.9, "PBEsol": 48.0, "LDA": 50.8}, {"member": "n = 2 (Hf15Zr15La2O62F2)", "note": "Its own record lists a doubt. r²SCAN+rVV10 found no saddle near the free path's top, which was only relaxed across PET-MAD's path, and wasn't relaxed in other functionals. The free path's top lies at 2.04 eV a cell in PET-MAD and 1.39 in r²SCAN+rVV10, where an atom has moved 0.60 Å from the path. So the search is a poor guide here, and it wasn't tested that this saddle still joins the two states.", "r²SCAN+rVV10": 43.4, "HSE06": 42.0}, {"member": "n = 4 (Hf14Zr14La4O60F4)", "note": "Not every route had a reversed state to search towards.", "r²SCAN+rVV10": 39.7, "r²SCAN": 37.7, "PBEsol": 36.8, "LDA": 36.1, "HSE06": 36.7}]}, {"quantity": "the polarisation that reverses by the tetragonal structure, in μC/cm²", "methods_and_checks": ["DFT, from structures that the learned potential PET-MAD proposed. Each semilocal functional has its own relaxations, and any other method is a single point on those of r²SCAN+rVV10. The nearest checks against measurements follow, for r²SCAN+rVV10. The polarisation by the tetragonal route, against spontaneous ones inferred from Y-doped HfO2 films: 12% off on 3 values (mark 20%). This met our marks. That polarisation, against √3 times the remanent one of (111) HfO2 films with Ce, Y or Zr: 2.1 times as large on 5 values (mark 20%); the changes are 46% off; 2 of 2 go the right way. This missed our marks. A remanent value counts only the part of a film that is polar and switches."], "members": [{"member": "n = 0 (Hf16Zr16O64)", "r²SCAN+rVV10": 53.8, "r²SCAN": 52.0, "PBEsol": 54.5, "LDA": 56.7}, {"member": "n = 1 (Zr16Hf15LaO63F)", "r²SCAN+rVV10": 51.4, "r²SCAN": 49.5, "PBEsol": 51.9, "LDA": 54.0}, {"member": "n = 2 (Hf15Zr15La2O62F2)", "r²SCAN+rVV10": 48.2, "r²SCAN": 46.3, "PBEsol": 48.6, "LDA": 50.5}, {"member": "n = 4 (Hf14Zr14La4O60F4)", "r²SCAN+rVV10": 41.0, "r²SCAN": 38.5, "PBEsol": 41.1, "LDA": 42.6}], "agreement": {"margin": 0.3, "all methods": {"on_each_member's_sign": {"agree": 4, "disagree": 0}, "on_each_pair's_order": {"agree": 6, "disagree": 0}}, "r²SCAN against r²SCAN+rVV10": {"on_each_member's_sign": {"agree": 4, "disagree": 0}, "on_each_pair's_order": {"agree": 6, "disagree": 0}, "mean_difference": -2.03, "mean_absolute_difference_as_percent_of_the_mean_size": 4.2, "mean_absolute_difference_in_changes_between_members_as_percent_of_their_mean_size": 5.0}, "PBEsol against r²SCAN+rVV10": {"on_each_member's_sign": {"agree": 4, "disagree": 0}, "on_each_pair's_order": {"agree": 6, "disagree": 0}, "mean_difference": 0.425, "mean_absolute_difference_as_percent_of_the_mean_size": 0.9, "mean_absolute_difference_in_changes_between_members_as_percent_of_their_mean_size": 4.6}, "LDA against r²SCAN+rVV10": {"on_each_member's_sign": {"agree": 4, "disagree": 0}, "on_each_pair's_order": {"agree": 6, "disagree": 0}, "mean_difference": 2.35, "mean_absolute_difference_as_percent_of_the_mean_size": 4.8, "mean_absolute_difference_in_changes_between_members_as_percent_of_their_mean_size": 10.1}}}, {"quantity": "the polarisation that reverses across the cation planes, in μC/cm²", "methods_and_checks": ["DFT, from structures that the learned potential PET-MAD proposed. Each semilocal functional has its own relaxations, and any other method is a single point on those of r²SCAN+rVV10. The nearest checks against measurements follow, for r²SCAN+rVV10. The polarisation by the tetragonal route, against spontaneous ones inferred from Y-doped HfO2 films: 12% off on 3 values (mark 20%). This met our marks. That polarisation, against √3 times the remanent one of (111) HfO2 films with Ce, Y or Zr: 2.1 times as large on 5 values (mark 20%); the changes are 46% off; 2 of 2 go the right way. This missed our marks. A remanent value counts only the part of a film that is polar and switches."], "members": [{"member": "n = 0 (Hf16Zr16O64)", "r²SCAN+rVV10": 67.3, "r²SCAN": 68.5, "PBEsol": 67.0, "LDA": 66.7}, {"member": "n = 1 (Zr16Hf15LaO63F)", "r²SCAN+rVV10": 66.4, "PBEsol": 66.4, "LDA": 66.1}, {"member": "n = 2 (Hf15Zr15La2O62F2)", "r²SCAN+rVV10": 66.6, "r²SCAN": 67.9, "PBEsol": 66.7, "LDA": 66.6}, {"member": "n = 4 (Hf14Zr14La4O60F4)", "r²SCAN+rVV10": 67.3, "r²SCAN": 68.5, "PBEsol": 67.7, "LDA": 68.1}]}]}